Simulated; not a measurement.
{"formula": "La2(HPO3)3·H2O", "space_group": "C2/c", "property": "surface energy and band edges", "of": {"face": "(1 1 0)", "termination": "O, with H (out of HO2) at 0.22 Å, O at 0.62 Å, half a plane of H4P2O2 at 1.00 Å, HO at 1.17 Å, H2O at 1.57 Å, 2 O (out of HO2) at 1.74 Å and H at 2.11 Å beneath it as cut"}, "method": {"name": "r²SCAN on a slab", "program": "dft"}, "notes": ["The cut isn't flat, but goes round some atoms.", "The cut breaks 5.2 La–O (2.49 to 2.59 Å) and 1.3 P–O (1.52 Å) bonds per nm², besides 1.3 H···O (1.74 Å) hydrogen bonds, for the two new faces together.", "The slab is bare and stoichiometric. A learned potential (PET-OMat) chose its cut and starting positions, from which r²SCAN relaxed it, with its middle held.", "The remaining notes are on the crystal's structure and ground state.", "The gap in r²SCAN is typically 20 to 30% too narrow, by our tests."], "caution": "Some of these results are doubtful; see the notes after them.", "structure": {"cell": {"a": 20.885, "b": 6.71, "c": 14.149, "beta": 101.34}, "sites": [["La", "8f", 0.1132, 0.116, 0.1555], ["La", "8f", 0.2167, 0.0004, 0.9159], ["H", "8f", 0.0036, 0.4034, 0.1759], ["H", "8f", 0.0328, 0.2676, 0.8621], ["H", "8f", 0.0609, 0.4437, 0.673], ["H", "8f", 0.092, 0.4125, 0.4642], ["H", "8f", 0.1719, 0.366, 0.7579], ["P", "8f", 0.0598, 0.0775, 0.8822], ["P", "8f", 0.1332, 0.3697, 0.5529], ["P", "8f", 0.2161, 0.4933, 0.8149], ["O", "8f", 0.0049, 0.0701, 0.377], ["O", "8f", 0.0501, 0.4235, 0.1953], ["O", "8f", 0.0944, 0.254, 0.6146], ["O", "8f", 0.1037, 0.0399, 0.8082], ["O", "8f", 0.1072, 0.0895, 0.9798], ["O", "8f", 0.1607, 0.4318, 0.0976], ["O", "8f", 0.1807, 0.3108, 0.3215], ["O", "8f", 0.1921, 0.2529, 0.5322], ["O", "8f", 0.2243, 0.0178, 0.7331], ["O", "8f", 0.2361, 0.3807, 0.912]], "relaxed_in": "r²SCAN", "starting_structure": "a calculated one from the Materials Project", "slab": {"atoms": 240, "thickness_A": 19.1, "surface_cell": {"a": 10.97, "b": 14.15, "gamma": 100.8}}}, "values": {"surface_energy_J_per_m2": null, "ionisation_energy_eV": null, "electron_affinity_eV": null}, "ground_state": {"method": "r²SCAN", "program": "dft", "energy_above_hull_meV_per_atom": 31, "magnetic_order": "none"}, "notes_on_the_results": {"notes": ["More than 3.5 Å below the face, neighbouring atoms move 0.5 Å against each other as the slab relaxes, so it may no longer be a piece of this crystal. So its figures are unreliable, and none is given as a value."], "on_the_method": {"known_error": "None applies, since it gives no value."}}, "run_times": {"this_property": ["The learned potential PET-OMat, first guess at the structure, which DFT may not use (80 atoms): 16 s on 4 vCPUs (AMD EPYC).", "The learned potential PET-OMat, screening and relaxations of candidate slabs, 5 runs: from 9 s (at most 128 atoms) to 61 min (at most 200 atoms, 8 faces) on 16 vCPUs, summing to 95 min.", "r²SCAN relaxation in a fixed cell, 6 runs (cell with vacuum): from 5.0 min (80 atoms, 9 k-points, 6 steps) to 7.6 h (240 atoms, 4 k-points, 26 steps) on 16 vCPUs (AMD EPYC), summing to 11 h.", "r²SCAN single point, 11 runs: from 22 s (80 atoms, 2 k-points, cell with vacuum) to 9.1 min (240 atoms, 4 k-points, cell with vacuum) on 16 vCPUs, summing to 24 min.", "r²SCAN single point with band energies, 4 runs: from 34 s (80 atoms, 9 k-points, bands at 1 k-point) to 34 min (240 atoms, 4 k-points, bands at 14 k-points, cell with vacuum) on 16 vCPUs, summing to 66 min.", "HSE06 single point with band energies (80 atoms, 9 k-points, bands at 3 k-points): 9.1 min on 32 vCPUs (AMD EPYC).", "HSE06 single point, 2 runs (80 atoms, cell with vacuum): 17 min (2 k-points) and 56 min (4 k-points) on 16 vCPUs (AMD EPYC).", "Together these used 250 vCPU-hours.", "These runs were for 3 cuts of its faces together."]}}